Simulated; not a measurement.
{"formula": "NdPdCd2", "space_group": "Cmcm", "property": "Bader charges", "method": {"name": "r²SCAN, with Bader's analysis of the density", "program": "our DFT code", "known_error": "In our tests on ten compounds of lanthanides with 4f in the core, our DFT code's charge on the lanthanide was 0.03 to 0.08 e higher than VASP's, and no other element's differed by more."}, "notes": ["A Bader charge is not an oxidation state: in a salt it's usually smaller, and in an alloy it also counts how the atoms share the space.", "Our own script averages the atoms' charges, and gives any maximum of the density on a bond between two like atoms of a non-metal or metalloid to those atoms.", "Electrons between the atoms, as in an electride, count as an atom's unless the density has a maximum there.", "The remaining notes are on the crystal's structure and ground state.", "Nd is calculated as trivalent, with its 4f electrons held in the core, so their moment and levels are left out. Its PAW file is pslibrary's, regenerated with an added f projector that was set by agreement with VASP."], "values": {"mean_charges_e": {"Nd": 1.48, "Pd": -1.01, "Cd": -0.24}, "mean_basin_volumes_Å3": {"Nd": 21.4, "Pd": 22.2, "Cd": 23.1}}, "structure": {"cell": {"a": 4.262, "b": 10.057, "c": 8.393}, "sites": [["Nd", "4c", 0, 0.0654, 0.25], ["Pd", "4c", 0, 0.7776, 0.25], ["Cd", "8f", 0, 0.3561, 0.0486]], "relaxed_in": "r²SCAN", "starting_structure": "a calculated one from the Materials Project"}, "ground_state": {"method": "r²SCAN", "program": "our DFT code", "energy_above_hull_meV_per_atom": 0, "magnetic_order_without_4f_moments": "none"}, "run_times": {"this_property": ["Our DFT code, r²SCAN single point with Bader charges (8 atoms, 540 k-points): 44 s on 4 vCPUs (AMD EPYC)."]}}